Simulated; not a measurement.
{"formula": "C8H16N6NiO4", "space_group": "P2_1/c", "property": "band gap", "method": {"name": "HSE06, without phonons or spin–orbit coupling, but for the values that name the coupling", "program": "dft", "known_error": "In our tests on crystals of molecules or rare-gas atoms, HSE06's gap was 2 to 4.6 eV narrower than our G₀W₀'s and 3.8 narrower than one measured band gap, though 0.3 above one edge of absorption."}, "notes": ["If this gap lies between the filled and the empty d levels of Ni, HSE06 may overstate it, since in pyrite it sets such levels over 1 eV farther apart than GW does (Zhang and Jiang, 2021, Front. Chem. 9, 747972).", "Coordinates of k are in the reciprocal axes of the conventional cell."], "values": {"band_gap_eV": 4.58, "gap_type": "direct", "valence_top_at": "zone-boundary point k = (0.5, 0, 0)", "conduction_bottom_at": "zone-boundary point k = (0.5, 0, 0)", "least_direct_gap_eV": 4.58, "band_gap_with_spin_orbit_eV": 4.57}, "structure": {"cell": {"a": 9.629, "b": 5.939, "c": 13.593, "beta": 130.28}, "sites": [["Ni", "2a", 0, 0, 0], ["C", "4e", 0.1495, 0.1369, 0.6775], ["C", "4e", 0.2382, 0.1429, 0.5573], ["C", "4e", 0.2709, 0.6705, 0.3236], ["C", "4e", 0.4663, 0.6247, 0.1223], ["O", "4e", 0.1588, 0.0285, 0.7696], ["O", "4e", 0.3441, 0.0506, 0.5353], ["N", "4e", 0.0533, 0.1776, 0.1325], ["N", "4e", 0.144, 0.1804, 0.987], ["N", "4e", 0.242, 0.0454, 0.6467], ["H", "4e", 0.0072, 0.1347, 0.1792], ["H", "4e", 0.1624, 0.1437, 0.9231], ["H", "4e", 0.2284, 0.7115, 0.7473], ["H", "4e", 0.2498, 0.7429, 0.3864], ["H", "4e", 0.4137, 0.6265, 0.3785], ["H", "4e", 0.3904, 0.7277, 0.6124], ["H", "4e", 0.4524, 0.1633, 0.4053], ["H", "4e", 0.4469, 0.0649, 0.2784]], "relaxed_in": "r²SCAN+rVV10", "starting_structure": "a measured one from the Crystallography Open Database"}, "ground_state": {"method": "r²SCAN+rVV10", "program": "dft", "energy_above_hull_meV_per_atom": 186, "band_gap_eV": 2.35, "magnetic_order": "none"}, "notes_on_the_results": {"notes": ["The gap with spin–orbit coupling is HSE06's, less the 0.01 eV that the coupling takes from the gap in r²SCAN on this structure.", "The remaining notes are on the crystal's structure and ground state.", "Its volume ends 5% smaller than in the measured structure from which it began. The calculation leaves out thermal and zero-point expansion."]}, "run_times": {"this_property": ["HSE06 single point with band energies (70 atoms, 18 k-points, bands at 7 k-points): 50 s on 32 vCPUs (Intel Xeon).", "r²SCAN single point, 2 runs (70 atoms): 12 s (18 k-points) and 42 s (72 k-points) on 16 vCPUs (Intel Xeon).", "r²SCAN single point with band energies, 2 runs (70 atoms, 18 k-points): 21 s (bands at 39 k-points) and 41 s (bands at 68 k-points) on 16 vCPUs (Intel Xeon).", "r²SCAN+SOC single point with band energies (70 atoms, 18 k-points, with a search for the band edges over many further k-points): 72 s on 16 vCPUs (Intel Xeon).", "Together these used 77 vCPU-minutes.", "Of these, the runs added for a study of the band edges with spin–orbit coupling (methods run: r²SCAN, r²SCAN+SOC) used 50 vCPU-minutes.", "A calculation may also rest on runs that weren't added for it."]}}